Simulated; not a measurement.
{"formula": "HgCl2", "space_group": "Pnma", "property": "relaxed structure and ground state", "method": {"name": "r²SCAN", "program": "dft", "spin_orbit_shift_from": {"band gap": "r²SCAN+SOC", "formation energy": "r²SCAN+SOC"}, "in_general": "The crystal is relaxed with density functional theory in a plane-wave PAW code, using r²SCAN, a meta-GGA functional, with spin. DFT starts from a learned potential's guess (PET-MAD or PET-OMat) where that lies near the starting structure, and from the starting structure too where the guess goes far. A few collinear magnetic orders are tried wherever a moment survives, and the relaxation keeps the starting symmetry unless such an order lowers it. All this is at 0 K, for perfectly ordered crystals, without zero-point energy, spin–orbit coupling, a Hubbard U or long-range dispersion forces."}, "values": {"volume_Å3_per_atom": 28.16, "density_g_per_cm3": 5.34, "formation_energy_eV_per_atom": -0.796, "cohesive_energy_eV_per_atom": 1.81, "band_gap_eV": 3.26, "least_direct_gap_eV": 3.26, "formation_energy_with_spin_orbit_eV_per_atom": -0.795, "band_gap_with_spin_orbit_eV": 3.25, "magnetic_order": "none"}, "structure": {"cell": {"a": 12.879, "b": 6.023, "c": 4.357}, "sites": [["Hg", "4c", 0.1274, 0.25, 0.0543], ["Cl", "4c", 0.2672, 0.25, 0.3842], ["Cl", "4c", 0.4897, 0.25, 0.7825]], "relaxed_in": "r²SCAN", "starting_structure": "a measured one from the Crystallography Open Database", "before_relaxation": {"space_group": "Pnma", "cell": {"a": 12.735, "b": 5.963, "c": 4.325}, "sites": [["Hg", "4c", 0.126, 0.25, 0.05], ["Cl", "4c", 0.255, 0.25, 0.406], ["Cl", "4c", 0.496, 0.25, 0.806]]}}, "measured": ["Measured at an unlisted temperature: a = 12.735 Å, b = 5.963 Å and c = 4.325 Å (Wyckoff, Crystal Structures, volume 1, 1963; COD 9009212). The relaxed volume is 2.9% larger. In the measured cell, the relaxed fractional coordinates put every atom within 0.19 Å of its measured place."], "notes_on_the_results": {"notes": ["Relaxed HgCl₂: space group Pnma, 12 atoms in the primitive cell, 28.16 Å³ per atom, 5.34 g/cm³", "Neighbours: Hg has 2 Cl at 2.30 Å (179° apart) [4 more Cl at 3.39 to 3.43 Å]. Cl1 has 1 Hg at 2.30 Å. Cl2 has 1 Hg at 2.30 Å.", "The strongest bonds, judged by their lengths, form separate HgCl₂ groups, and the shortest contact between those is Cl–Cl at 3.35 Å.", "DFT ends in this structure both from the starting structure and from a learned potential's guess.", "Formation energy: −0.796 eV per atom, from solid Hg (space group R-3m) and Cl₂ molecules.", "Magnetism: no moments survive from a start with parallel spins.", "Band gap (r²SCAN): 3.26 eV, direct, at Γ.", "Band gap in r²SCAN, with spin–orbit coupling: 3.25 eV, against 3.26 eV without it. With it the gap is direct, or nearly so.", "In r²SCAN the coupling hardly changes the formation energy, though the value then rounds to −0.795."]}, "run_times": {"this_calculation": ["r²SCAN single point, 3 runs (12 atoms): from 7 s (24 k-points) to 34 s (24 k-points, spin-polarised) on 4 vCPUs (Intel Xeon), summing to 73 s.", "r²SCAN relaxation, 3 runs (12 atoms, 24 k-points): from 22 s (6 steps) to 2.0 min (13 steps) on 4 vCPUs, summing to 3.0 min.", "r²SCAN relaxation (12 atoms, 120 k-points, 2 steps): 7 s on 16 vCPUs (AMD EPYC).", "r²SCAN single point with band energies (12 atoms, 30 k-points, bands at 72 k-points): 5 s on 16 vCPUs (AMD EPYC).", "r²SCAN single point with band energies (12 atoms, 30 k-points, bands at 4 k-points): 10 s on 4 vCPUs (Intel Xeon).", "r²SCAN+SOC single point with band energies (12 atoms, 24 k-points, bands at 13 k-points): 20 s on 16 vCPUs (AMD EPYC).", "Together these used 26 vCPU-minutes."]}}